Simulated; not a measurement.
{"formula": "BaSrIrGe", "space_group": "R3m", "property": "electric field gradients and quadrupole couplings", "method": {"name": "r²SCAN+rVV10", "program": "dft", "known_error": "These runs use's own PAW data, which differ from the ground state's."}, "notes": ["The gradients are for atoms at rest. Vzz is the tensor's principal value of largest size. A coupling is the size of eQVzz/h, for the isotope's tabulated quadrupole moment Q (Stone, IAEA, INDC(NDS)-0833, 2021).", "Spin–orbit coupling is left out, which can move the gradients at and beside Ir. In our tests it moved some heavy elements' by next to nothing, and Bi's in Bi₂Se₃ by over half."], "caution": "Some of these results are doubtful; see the notes after them.", "structure": {"cell": {"a": 4.309, "c": 25.719}, "sites": [["Ba", "3a", 0, 0, 0], ["Sr", "3a", 0, 0, 0.1651], ["Ir", "3a", 0, 0, 0.7514], ["Ge", "3a", 0, 0, 0.4196]], "relaxed_in": "r²SCAN+rVV10", "starting_structure": "a calculated one from the Alexandria database"}, "values": {"sites": {"Ba": {"Vzz_1e21_V_per_m2": -9.98, "asymmetry": 0.0, "isotope": "137Ba", "quadrupole_coupling_size_MHz": 57.0, "highest_NQR_line_MHz": 28.5}, "Sr": {"Vzz_1e21_V_per_m2": -1.93, "asymmetry": 0.0, "isotope": "87Sr", "quadrupole_coupling_size_MHz": 14.2, "highest_NQR_line_MHz": 2.37}, "Ir": {"Vzz_1e21_V_per_m2": 29.0, "asymmetry": 0.0, "Vzz_axis": "along c", "isotope": "191Ir", "quadrupole_coupling_size_MHz": 573, "highest_NQR_line_MHz": 286}, "Ge": {"Vzz_1e21_V_per_m2": 11.2, "asymmetry": 0.0, "isotope": "73Ge", "quadrupole_coupling_size_MHz": 53.1, "highest_NQR_line_MHz": 8.85}}}, "ground_state": {"method": "r²SCAN+rVV10", "program": "dft", "energy_above_hull_meV_per_atom": 81, "magnetic_order": "none"}, "notes_on_the_results": {"notes": ["By Löwdin's projections in the DFT code, Ir's d orbitals hold 8.16 electrons, and dxy + dx²−y² − (dxz + dyz)/2 − dz² is −0.09, with z along the axis of Vzz. These counts move charge from anions to cations, so they compare only between sites with like neighbours, and to about 0.03 electron. A positive imbalance makes Vzz more positive, but uneven p orbitals, which aren't counted, often outweigh it.", "The gradient at Ir is less sure than the known error says.", "At Ba, Sr and Ge, a coarser mesh of k-points may change the gradient by up to a quarter, or by 0.04 × 10²¹ V/m² where it is small."]}, "run_times": {"this_property": ["r²SCAN+rVV10 single point with electric field gradients (4 atoms, 8,788 k-points): 3.5 min on 4 vCPUs (Intel Xeon).", "r²SCAN+rVV10 single point with electric field gradients on a coarser k-mesh as a check (4 atoms, 3,200 k-points): 39 s on 4 vCPUs (Intel Xeon).", "r²SCAN+rVV10 single point (4 atoms, 1,728 k-points): 51 s on 4 vCPUs (Intel Xeon).", "Together these used 20 vCPU-minutes."]}}